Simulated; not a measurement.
{"formula": "C5H9NO5Rh", "space_group": "P-1", "property": "orbital make-up of the electronic states", "method": {"name": "r²SCAN+rVV10, with Löwdin's projections of the states", "program": "our DFT code", "known_error": "In our tests on 61 crystals, our DFT code and VASP agreed within 0.05 eV on a centre and 1 point on a share nine times in ten, but another choice of orbitals often changes a share by 10 to 60% of itself, and typically moves a centre by 0.1 eV, or by 0.3 for an early metal's d and 0.7 for a metal's p."}, "notes": ["Our DFT code projects the states on free atoms' orbitals, made orthogonal by Löwdin's method, and our own script averages over energy, so counts and shares are approximate.", "A shell's centre is the mean energy of the middle 80% of its filled states, over all its element's atoms, and its marks are the means around their 10% and 90% points. Its count includes its share of the bonds, so a formally empty shell has one too.", "Energies are from the valence-band top, and states are counted down to −12 eV. A shell may have gaps between its marks, so its centre is a mean and needn't be a level. Weight in a distant band can pull a mark far out, and the centre too.", "The shares of the highest filled and the lowest empty state are means over any states that are degenerate with them. Those within 0.3 eV can differ, since a flatter band nearby can outweigh that state.", "The rest of the states lies in shells that aren't named, such as most elements' outer s, or in no orbital, as between the atoms. Most metals' empty p shells aren't projected on, so their neighbours' counts and shares take in part of that weight.", "The remaining notes are on the crystal's structure and ground state.", "In a crystal of molecules, the gap in r²SCAN+rVV10 was typically 35 to 45% narrower than by G₀W₀ in our tests."], "caution": "Some of these results are doubtful; see the notes after them.", "values": {"filled_shells": {"N 2p": {"electrons_per_atom": 2.9, "centre_eV": -5.63, "lower_mark_eV": -8.8, "upper_mark_eV": -1.7}, "H 1s": {"electrons_per_atom": 0.7, "centre_eV": -6.62, "lower_mark_eV": -10.8, "upper_mark_eV": -3.3}, "Rh 4d": {"electrons_per_atom": 7.6, "centre_eV": -1.74, "lower_mark_eV": -6.2, "upper_mark_eV": 0.0}, "C 2p": {"electrons_per_atom": 2.5, "centre_eV": -6.87, "lower_mark_eV": -9.8, "upper_mark_eV": -4.6}, "O 2p": {"electrons_per_atom": 4.7, "centre_eV": -5.45, "lower_mark_eV": -9.2, "upper_mark_eV": -2.6}}, "shares_within_0.3_eV_of_the_valence_band_top_percent": {"Rh 4d": 84, "O 2p": 13, "N 2p": 1, "the rest": 1}, "shares_within_0.3_eV_of_the_conduction_band_bottom_percent": {"Rh 4d": 72, "O 2p": 17, "C 2p": 3, "the rest": 8}, "shares_of_the_highest_filled_state_percent": {"Rh 4d": 85, "O 2p": 9, "N 2p": 3, "C 2p": 1, "H 1s": 1, "the rest": 1}, "shares_of_the_lowest_empty_state_percent": {"Rh 4d": 67, "O 2p": 19, "C 2p": 4, "the rest": 10}}, "structure": {"cell": {"a": 6.418, "b": 7.065, "c": 9.641, "alpha": 97.08, "beta": 97.9, "gamma": 112.32}, "sites": [["N", "2i", 0.1837, 0.2361, 0.4795], ["H", "2i", 0.0689, 0.7576, 0.4073], ["H", "2i", 0.0327, 0.6391, 0.1444], ["H", "2i", 0.1068, 0.1224, 0.2648], ["H", "2i", 0.1943, 0.2639, 0.6978], ["H", "2i", 0.1801, 0.4801, 0.6275], ["H", "2i", 0.2872, 0.414, 0.0636], ["H", "2i", 0.4111, 0.1108, 0.5618], ["H", "2i", 0.4413, 0.1819, 0.3919], ["H", "2i", 0.4586, 0.6236, 0.4503], ["Rh", "2i", 0.3809, 0.9376, 0.883], ["C", "2i", 0.0413, 0.1776, 0.3537], ["C", "2i", 0.1179, 0.3103, 0.6071], ["C", "2i", 0.1718, 0.7478, 0.1026], ["C", "2i", 0.3493, 0.2902, 0.0453], ["C", "2i", 0.4073, 0.225, 0.4961], ["O", "2i", 0.1324, 0.7413, 0.9696], ["O", "2i", 0.1529, 0.8183, 0.6639], ["O", "2i", 0.2678, 0.1682, 0.9256], ["O", "2i", 0.3535, 0.8627, 0.1919], ["O", "2i", 0.4933, 0.286, 0.1469]], "relaxed_in": "r²SCAN+rVV10", "starting_structure": "a measured one from the Crystallography Open Database"}, "ground_state": {"method": "r²SCAN+rVV10", "program": "our DFT code", "energy_above_hull_meV_per_atom": 201, "magnetic_order": "none"}, "notes_on_the_results": {"notes": ["What a shell has below the lowest energy that is counted, as in the 2s bands of N, O and F, is left out, so its count can be short. That limit may run through a band here, so the marks and centres of H 1s may depend on it."]}, "run_times": {"this_property": ["Our DFT code, r²SCAN+rVV10 single point with density of states (42 atoms, 60 k-points, 540-point k-mesh for the density of states): 1.7 min on 16 vCPUs (Intel Xeon)."]}}